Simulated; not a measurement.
{"formula": "As2O3", "space_group": "C2", "property": "band gap under pressure", "method": {"name": "r²SCAN+rVV10, from cells of slightly less and more volume with the shape and atoms relaxed, at 0 K", "program": "dft", "known_error": "In our tests of r²SCAN on nine mostly stiff crystals without moments, the gap's dE/d ln V was on average 1.0 eV from the measured one and its dE/dP 7 meV per GPa, though a soft crystal's error per GPa can be many times that."}, "notes": ["Its molecules, chains or layers are only weakly bound to one another, so the modulus, and any slope per GPa, is rough.", "The remaining notes are on the crystal's structure and ground state.", "The gap in r²SCAN+rVV10 is typically 20 to 30% too narrow, by our tests."], "values": {"gap_slope_with_pressure_meV_per_GPa": -144, "gap_slope_with_log_volume_eV": 2.41, "least_direct_gap_slope_with_log_volume_eV": 1.08, "hydrostatic_bulk_modulus_GPa": 16.8}, "measured": ["Measured on As2O3 (amorphous): bulk modulus 10.9 GPa.", "Measured on As2O3 (P21/c): bulk modulus 21 GPa (synchrotron powder diffraction in helium to 30 GPa)."], "structure": {"cell": {"a": 8.395, "b": 4.463, "c": 5.218, "beta": 122.46}, "sites": [["As", "4c", 0.2197, 0, 0.1869], ["O", "2a", 0, 0.1994, 0], ["O", "4c", 0.1514, 0.7976, 0.8418]], "relaxed_in": "r²SCAN+rVV10", "starting_structure": "a calculated one from the Alexandria database"}, "ground_state": {"method": "r²SCAN+rVV10", "program": "dft", "energy_above_hull_meV_per_atom": 15, "band_gap_eV": 3.69, "magnetic_order": "none"}, "notes_on_the_results": {"notes": ["With 2% less and more volume (steps of 0.02 in ln V), and the shape and atoms relaxed, the pressure changes by +0.36 and −0.31 GPa, which is a bulk modulus of 16.8 GPa. Each 1% of volume changes a by 0.18%, b by 0.20% and c by 0.61%, and the angles too.", "The r²SCAN+rVV10 gap changes by −50 meV when squeezed and by +47 meV when stretched, so dE/d ln V is 2.41 eV and dE/dP is −143.8 meV per GPa.", "The least direct gap changes by −21 meV when squeezed and by +22 meV when stretched, so its dE/d ln V is 1.08 eV and its dE/dP is −64.5 meV per GPa.", "The remaining notes are on the crystal's structure and ground state.", "The crystal's relaxation began in space group P1 with 5 atoms in the primitive cell, and ended within 0.03 Å of the higher symmetry of space group C2.", "The crystal lies 15 meV per atom above another structure of this formula, a measured one (COD 9009693) in space group P2_1/c."]}, "run_times": {"this_property": ["r²SCAN+rVV10 relaxation in a fixed cell, 11 runs (5 atoms, 504 k-points): from 10 s (1 step) to 29 s (5 steps) on 16 vCPUs (Intel Xeon), summing to 3.3 min.", "r²SCAN+rVV10 single point with band energies, 3 runs (5 atoms, 5×5×5 k-mesh, bands at 154 k-points): 16 to 17 s each on 4 vCPUs (Intel Xeon), summing to 50 s.", "Together these used 56 vCPU-minutes."]}}